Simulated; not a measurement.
{"formula": "Si2Se", "space_group": "Cmcm", "property": "band gap", "method": {"name": "HSE06, without phonons or spin–orbit coupling, but for the values that name the coupling", "program": "dft"}, "notes": ["The change that spin–orbit coupling makes to the gap is from HSE06 made self-consistent with it.", "Coordinates of k are in the reciprocal axes of the conventional cell."], "caution": "The crystal's structure or ground state is in some doubt; see the notes after the results.", "structure": {"cell": {"a": 3.909, "b": 19.45, "c": 3.606}, "sites": [["Si", "4c", 0, 0.0371, 0.25], ["Si", "4c", 0, 0.6048, 0.25], ["Se", "4c", 0, 0.3201, 0.25]], "relaxed_in": "r²SCAN+rVV10", "starting_structure": "a calculated one from the Alexandria database"}, "values": {"band_gap_eV": 0.5, "gap_type": "direct", "valence_top_at": "zone-boundary point k = (0, 1, 0)", "conduction_bottom_at": "zone-boundary point k = (0, 1, 0)", "least_direct_gap_eV": 0.5, "band_gap_with_spin_orbit_eV": 0.49, "least_direct_gap_with_spin_orbit_eV": 0.49}, "ground_state": {"method": "r²SCAN+rVV10", "program": "dft", "energy_above_hull_meV_per_atom": 53, "band_gap_eV": 0.0, "magnetic_order": "none"}, "notes_on_the_results": {"notes": ["The remaining notes are on the crystal's structure and ground state.", "The ground state's bands, in r²SCAN+rVV10, touch or overlap only slightly, and that functional can close a real gap."], "on_the_method": {"known_error": "In our tests on 27 semiconductors to which it gave under 1 eV, HSE06 missed the measured gap by 0.2 eV on average."}}, "run_times": {"this_property": ["HSE06 single point with band energies, 2 runs (6 atoms, 100 k-points): 11 s (bands at 1 k-point) and 17 s (bands at 4 k-points) on 16 vCPUs.", "r²SCAN+SOC single point with band energies (6 atoms, 243 k-points, with a search for the band edges over many further k-points): 6 s on 16 vCPUs (AMD EPYC).", "HSE06+SOC single point with band energies, 2 runs (6 atoms, 100 k-points): 58 s (bands at 1 k-point) and 2.3 min (bands at 4 k-points) on 16 vCPUs.", "r²SCAN single point, 2 runs (6 atoms): 5 s (80 k-points) and 9 s (640 k-points) on 4 vCPUs (AMD EPYC).", "r²SCAN single point with band energies (6 atoms, 320 k-points, bands at 288 k-points): 5 s on 16 vCPUs (AMD EPYC).", "r²SCAN single point with band energies (6 atoms, 320 k-points, bands at 4 k-points): 6 s on 4 vCPUs (AMD EPYC).", "Together these used 64 vCPU-minutes."]}}